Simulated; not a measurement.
{"formula": "YPd4Ge", "space_group": "Pmma", "property": "electric field gradients and quadrupole couplings", "method": {"name": "r²SCAN", "program": "our DFT code", "known_error": "In our tests on 74 crystals, 83 quadrupole couplings of various elements lay typically 10% from the measured ones, and within 25% four times in five, though small ones can be far off."}, "notes": ["The gradients are for atoms at rest. Vzz is the tensor's principal value of largest size. A coupling is the size of eQVzz/h, for the isotope's tabulated quadrupole moment Q (Stone, IAEA, INDC(NDS)-0833, 2021). A site's number counts its element's sites in the structure's order."], "caution": "Some of these results are doubtful; see the notes after them.", "values": {"sites": {"Y": {"Vzz_1e21_V_per_m2": 2.93, "asymmetry": 0.13}, "Pd1": {"Vzz_1e21_V_per_m2": -6.9, "asymmetry": 0.5, "isotope": "105Pd", "quadrupole_coupling_size_MHz": 110, "highest_NQR_line_MHz": 31.6}, "Pd2": {"Vzz_1e21_V_per_m2": -7.51, "asymmetry": 0.49, "isotope": "105Pd", "quadrupole_coupling_size_MHz": 120, "highest_NQR_line_MHz": 34.5}, "Pd3": {"Vzz_1e21_V_per_m2": -6.53, "asymmetry": 0.78, "isotope": "105Pd", "quadrupole_coupling_size_MHz": 104, "highest_NQR_line_MHz": 28.6}, "Ge": {"Vzz_1e21_V_per_m2": -2.78, "asymmetry": 0.2, "Vzz_axis": "along a", "isotope": "73Ge", "quadrupole_coupling_size_MHz": 13.2, "highest_NQR_line_MHz": 2.19}}}, "structure": {"cell": {"a": 7.647, "b": 3.916, "c": 6.912}, "sites": [["Y", "2e", 0.25, 0, 0.3591], ["Pd", "2a", 0, 0, 0], ["Pd", "2f", 0.25, 0.5, 0.054], ["Pd", "4j", 0.0555, 0.5, 0.6943], ["Ge", "2e", 0.25, 0, 0.782]], "relaxed_in": "r²SCAN", "starting_structure": "a calculated one from the Alexandria database"}, "ground_state": {"method": "r²SCAN", "program": "our DFT code", "energy_above_hull_meV_per_atom": 100, "magnetic_order": "none"}, "notes_on_the_results": {"notes": ["By Löwdin's projections, Ge's p orbital along the axis of Vzz holds 0.96 electrons, and the two across it 0.92 each on average. These counts move charge from anions to cations, so they compare only between sites with like neighbours, and to about 0.03 electron. In our tests an imbalance of under 0.2 electron followed the gradient poorly.", "The gradient at Pd1, Pd2 and Pd3 is what is left of large parts that cancel. In our repeats of gradients over 0.3 × 10²¹ V/m² that passed our other checks, our DFT code's and VASP's sizes differed by over a quarter at 3 of 36 sites of Pd and 12 of 55 of Pt.", "At Y, Pd1, Pd2 and Pd3, a coarser mesh of k-points may change the gradient by up to a quarter, or by 0.04 × 10²¹ V/m² where it is small."]}, "run_times": {"this_property": ["Our DFT code, r²SCAN single point with electric field gradients, 2 runs (12 atoms): 26 s (450 k-points) and 36 s (896 k-points) on 16 vCPUs (Intel Xeon).", "Our DFT code, r²SCAN single point (12 atoms, 450 k-points): 38 s on 16 vCPUs (Intel Xeon).", "Together these used 27 vCPU-minutes."]}}